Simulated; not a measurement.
{"series": "Core levels after adsorption of PH3 on hydroxylated amorphous oxides", "what_changes": "the oxide", "about": "These values are gathered from the members' own records, and the series may have further members that aren't given here. A pair of members is compared in the methods that have both. The methods disagree on it if two put it in opposite orders, each by more than any stated margin, and it's otherwise too close to tell if one is within that margin. Signs are counted likewise. A percentage is null where the mean size is within the margin. Agreement between methods doesn't show that they're right.", "quantities": [{"quantity": "P 2p3/2 binding energy from the clean face's vacuum level, in eV", "methods_and_checks": ["Plane-wave PAW DFT in VASP 6.6.1, as the difference of total energies with and without a core hole, corrected on a surface for the hole's periodic images. Each functional takes the same structure, which r²SCAN+rVV10 in our DFT code relaxed, mostly from a learned potential's proposal. Each element's binding energies are tied to one measured line, so the functionals' agreement on their size shows little, and it's their changes between members that test them. The runs have a frozen core, and on our test molecules r²SCAN's 2p shifts of Al, Si, P and S were on average 6 to 7% larger than all-electron PySCF's, by up to 0.6 eV, and some metals' were off by as large a share or more. A small shift whose initial- and final-state parts nearly cancel can be off by a larger one. A member with unlike atoms of an element gives the sort that its note names. Unless the quantity names an element, that atom can be of another element from one member to the next, as the one that binds comes first. Outside metals each face has its own zero, its vacuum level, so a change of binding energy between faces includes that of their potentials, and spectra wouldn't show it as it stands. Members can differ in their site and coverage, and their own records have the known errors."], "members": [{"member": "amorphous Al₂O₃ with 7.2 OH per nm²", "note": "2p3/2 of P in PH3, bonded to 3 H, and to Al of the surface; its sort is unchecked against measurements", "r²SCAN": 137.13, "HSE06": 137.18, "PBEsol": 137.01}, {"member": "amorphous HfO₂ with 6.7 OH per nm²", "note": "2p3/2 of P in PH3, bonded to 3 H, and to Hf of the surface; its sort is unchecked against measurements", "r²SCAN": 136.0, "HSE06": 136.07, "PBEsol": 135.87}], "agreement": {"margin": 0.1, "all methods": {"on_each_member's_sign": {"agree": 2, "disagree": 0}, "on_each_pair's_order": {"agree": 1, "disagree": 0}}, "HSE06 against r²SCAN": {"on_each_member's_sign": {"agree": 2, "disagree": 0}, "on_each_pair's_order": {"agree": 1, "disagree": 0}, "mean_difference": 0.06, "mean_absolute_difference_as_percent_of_the_mean_size": 0.0, "mean_absolute_difference_in_changes_between_members_as_percent_of_their_mean_size": 1.8}, "PBEsol against r²SCAN": {"on_each_member's_sign": {"agree": 2, "disagree": 0}, "on_each_pair's_order": {"agree": 1, "disagree": 0}, "mean_difference": -0.125, "mean_absolute_difference_as_percent_of_the_mean_size": 0.1, "mean_absolute_difference_in_changes_between_members_as_percent_of_their_mean_size": 0.9}}}, {"quantity": "shift from free PH3's P bonded to 3 H, in eV", "methods_and_checks": ["Plane-wave PAW DFT in VASP 6.6.1, as the difference of total energies with and without a core hole, corrected on a surface for the hole's periodic images. Each functional takes the same structure, which r²SCAN+rVV10 in our DFT code relaxed, mostly from a learned potential's proposal. Each element's binding energies are tied to one measured line, so the functionals' agreement on their size shows little, and it's their changes between members that test them. The runs have a frozen core, and on our test molecules r²SCAN's 2p shifts of Al, Si, P and S were on average 6 to 7% larger than all-electron PySCF's, by up to 0.6 eV, and some metals' were off by as large a share or more. A small shift whose initial- and final-state parts nearly cancel can be off by a larger one. A member with unlike atoms of an element gives the sort that its note names. Unless the quantity names an element, that atom can be of another element from one member to the next, as the one that binds comes first. Outside metals each face has its own zero, its vacuum level, so a change of binding energy between faces includes that of their potentials, and spectra wouldn't show it as it stands. Members can differ in their site and coverage, and their own records have the known errors."], "members": [{"member": "amorphous Al₂O₃ with 7.2 OH per nm²", "note": "2p3/2 of P in PH3, bonded to 3 H, and to Al of the surface; counted from free PH3's P bonded to 3 H; its sort is unchecked against measurements", "r²SCAN": 0.09, "HSE06": 0.14, "PBEsol": -0.02}, {"member": "amorphous HfO₂ with 6.7 OH per nm²", "note": "2p3/2 of P in PH3, bonded to 3 H, and to Hf of the surface; counted from free PH3's P bonded to 3 H; its sort is unchecked against measurements", "r²SCAN": -1.04, "HSE06": -0.97, "PBEsol": -1.17}], "agreement": {"margin": 0.1, "all methods": {"on_each_member's_sign": {"agree": 1, "disagree": 0, "too_close_to_tell": 1}, "on_each_pair's_order": {"agree": 1, "disagree": 0}}, "HSE06 against r²SCAN": {"on_each_member's_sign": {"agree": 1, "disagree": 0, "too_close_to_tell": 1}, "on_each_pair's_order": {"agree": 1, "disagree": 0}, "mean_difference": 0.06, "mean_absolute_difference_as_percent_of_the_mean_size": 10.6, "mean_absolute_difference_in_changes_between_members_as_percent_of_their_mean_size": 1.8}, "PBEsol against r²SCAN": {"on_each_member's_sign": {"agree": 1, "disagree": 0, "too_close_to_tell": 1}, "on_each_pair's_order": {"agree": 1, "disagree": 0}, "mean_difference": -0.12, "mean_absolute_difference_as_percent_of_the_mean_size": 21.2, "mean_absolute_difference_in_changes_between_members_as_percent_of_their_mean_size": 1.8}}}, {"quantity": "shift from the substrate's own line, of a surface atom that the species has changed, in eV", "methods_and_checks": ["Plane-wave PAW DFT in VASP 6.6.1, as the difference of total energies with and without a core hole, corrected on a surface for the hole's periodic images. Each functional takes the same structure, which r²SCAN+rVV10 in our DFT code relaxed, mostly from a learned potential's proposal. Each element's binding energies are tied to one measured line, so the functionals' agreement on their size shows little, and it's their changes between members that test them. The runs have a frozen core, and on our test molecules r²SCAN's 2p shifts of Al, Si, P and S were on average 6 to 7% larger than all-electron PySCF's, by up to 0.6 eV, and some metals' were off by as large a share or more. A small shift whose initial- and final-state parts nearly cancel can be off by a larger one. A member with unlike atoms of an element gives the sort that its note names. Unless the quantity names an element, that atom can be of another element from one member to the next, as the one that binds comes first. Outside metals each face has its own zero, its vacuum level, so a change of binding energy between faces includes that of their potentials, and spectra wouldn't show it as it stands. Members can differ in their site and coverage, and their own records have the known errors."], "members": [{"member": "amorphous Al₂O₃ with 7.2 OH per nm²", "note": "2p3/2 of surface Al bonded to 5 O, and to P of the species; its sort is unchecked against measurements", "r²SCAN": 0.64, "HSE06": 0.66, "PBEsol": 0.63}, {"member": "amorphous HfO₂ with 6.7 OH per nm²", "note": "4f7/2 of surface Hf bonded to 6 O, and to P of the species; its sort is unchecked against measurements", "r²SCAN": 0.23, "HSE06": 0.24, "PBEsol": 0.21}], "agreement": {"margin": 0.1, "all methods": {"on_each_member's_sign": {"agree": 2, "disagree": 0}, "on_each_pair's_order": {"agree": 1, "disagree": 0}}, "HSE06 against r²SCAN": {"on_each_member's_sign": {"agree": 2, "disagree": 0}, "on_each_pair's_order": {"agree": 1, "disagree": 0}, "mean_difference": 0.015, "mean_absolute_difference_as_percent_of_the_mean_size": 3.4, "mean_absolute_difference_in_changes_between_members_as_percent_of_their_mean_size": 2.4}, "PBEsol against r²SCAN": {"on_each_member's_sign": {"agree": 2, "disagree": 0}, "on_each_pair's_order": {"agree": 1, "disagree": 0}, "mean_difference": -0.015, "mean_absolute_difference_as_percent_of_the_mean_size": 3.4, "mean_absolute_difference_in_changes_between_members_as_percent_of_their_mean_size": 2.4}}}]}